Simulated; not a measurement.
{"material": "amorphous La₂O₃", "defect": "F in place of O", "method": "These results are calculated by density functional theory, in the hybrid HSE06 unless a key names another functional. The film is modelled by 6 periodic cells, with no surface, which were chosen from 9 for a low energy and a wide gap. First the learned potential PET-MAD-S 1.6 quenched them from the melt at about 400 K/ps, with springs to keep hot anions from pairing. r²SCAN then aged each by keeping whichever of over 100 local disturbances lowered it, and r²SCAN+rVV10 relaxed it to zero stress. Plain r²SCAN then relaxed its atoms once more. Each site is a random O atom of a cell. The film only relaxes about the defect, and isn't melted or annealed with it, so an impurity that was there during growth may be bonded otherwise. Our plane-wave PAW DFT code relaxed each charge at fixed volume and spin, first in r²SCAN (500 eV) from distorted starts and from the neighbouring charges' structures, and then in HSE06 (450 eV) from the best of those, at Γ. Spin–orbit coupling and zero-point motion are left out. Charged cells have Kumagai and Oba's correction, and vertical levels that of Gake et al., both in our own code, with the film's dielectric constants from perturbation theory in r²SCAN, at Γ in one to three of its cells.", "known_error": "In our tests, mostly on vacancies, H and main-group guests in oxides and nitrides, a site's thermodynamic level in HSE06 moved by 0.05 eV in VASP at the same structures (root mean square), by 0.2 in a cell four times as large, and by 0.2 with 60% more starts, which moved a mean of six sites by 0.1. Most hardly moved, and a few by 1 eV or more. Those starts moved HSE06's vertical levels by 0.4 eV, and formation energies in both HSE06 and r²SCAN by 0.2, apart from two sites in Si₃N₄. Where we compared them, HSE06's gaps of such cells lay from about 1.5 eV under measured ones (SiO₂ and AlN) to about 1 over (Nb₂O₅), so whether a level near an edge is in a real film's gap isn't settled.", "check_against_measurements": "In HSE06, eleven vertical levels in amorphous oxides were 0.9 eV from measured absorption, photoemission and detrapping energies (root mean square), which misses our bar of 0.6, though an absorption also has the attraction that these leave out. The error in a change was 1.2 eV, against 2.1 for predicting none. HSE06's thermodynamic levels in two silicate glasses failed against redox potentials in melts: under 80% of pairs were in order, and changes were worse than predicting none. A melt compensates each charge and these cells don't, and the errors follow the defect's charge, by about 1 eV for each unit.", "definitions": "A level is the Fermi level at which two relaxed charges are equal in energy, whatever barrier lies between them. A vertical level keeps the atoms of its first charge, and has no attraction between electron and hole. Each method's edges are its own highest filled and lowest empty levels of the same cell with nothing added. They can be tail states, and they and the film's own traps can lie on the miscoordinated atoms that a fast quench leaves. U is the level at which a charge gains an electron less that at which it loses one. It is given only at sites where every carrier is on or beside the defect, so its mean needn't be the difference of the mean levels. A carrier counts as spread if under about half of it lies in a sphere of 15 atoms' volume. So small a cell can't hold a shallow, hydrogen-like state. A state with no unpaired electron is spin-restricted. Each method has its own state of each charge, which is the lowest that it found, except that one with a spread carrier has to be 0.7 eV lower to count, and one with a carrier trapped elsewhere 0.5 eV. Charges that weren't tried can be lower, as the film itself can trap further carriers. A bond is any contact within 0.45 Å of the covalent radii's sum that no third atom bridges at over 80°. Formation energies have the Fermi level at the method's own valence edge, and exchange atoms with F₂ molecules and O₂ molecules. They leave out what the glass itself gained, where undoing the defect shows a gain. An atom's spin or share is that in its Voronoi cell.", "charges_tried": ["+1", "0", "−1"], "site": "5 of 6", "place_angstrom": [11.44, 12.35, 11.29], "bonds_of_the_O_that_was_there_in_r2scan": "La at 2.33, La at 2.33, La at 2.39, La at 2.59 Å", "the_host_cells_atoms_by_number_of_bonds_in_r2scan": {"La": {"5": 8, "6": 17, "7": 15, "8": 2}, "O": {"3": 3, "4": 47, "5": 12, "6": 1}}, "structure_before_relaxing_made_from_the_r2scan_host": {"lattice_angstrom": [[12.421, 0.421, 0.186], [0.425, 12.312, 0.241], [0.185, 0.238, 12.143]], "positions_angstrom": {"La1": [4.16, 7.69, 5.84], "La2": [9.65, 11.9, 9.86], "La3": [10.95, 7.91, 4.19], "La4": [7.41, 8.99, 4.88], "La5": [1.46, 9.87, 4.12], "La6": [0.98, 8.54, 7.6], "La7": [1.62, 6.64, 2.17], "La8": [3.49, 9.17, 10.96], "La9": [10.35, 8.55, 9.67], "La10": [2.48, 11.75, 0.96], "La11": [3.89, 10.97, 7.68], "La12": [0.43, 1.17, 6.45], "La13": [2.88, 1.97, 9.9], "La14": [11.09, 0.85, 3.43], "La15": [5.96, 11.67, 10.76], "La16": [8.38, 11.49, 2.75], "La17": [4.83, 6.02, 12.04], "La18": [8.47, 5.75, 6.68], "La19": [6.52, 2.39, 9.13], "La20": [6.88, 8.6, 8.55], "La21": [10.77, 6.17, 0.32], "La22": [4.8, 8.68, 2.32], "La23": [4.47, 5.54, 8.35], "La24": [11.04, 4.44, 4.1], "La25": [4.81, 12.5, 3.65], "La26": [1.34, 4.95, 6.2], "La27": [11.62, 10.38, 1.04], "La28": [1.58, 5.58, 10.2], "La29": [1.01, 11.6, 9.94], "La30": [7.2, 2.44, 3.92], "La31": [7.65, 8.65, 12.23], "La32": [7.83, 6.08, 2.73], "La33": [10.48, 10.85, 6.29], "La34": [9.29, 2.31, 6.63], "La35": [1.57, 3.12, 1.08], "La36": [8.09, 5.39, 10.48], "La37": [11.13, 4.41, 8.86], "La38": [4.08, 2.4, 6.28], "La39": [5.24, 2.47, 0.69], "La40": [7.07, 12.0, 6.69], "La41": [11.02, 2.14, 12.18], "La42": [4.62, 4.96, 3.65], "O43": [3.0, 7.71, 3.79], "O44": [6.21, 4.19, 10.94], "O45": [0.93, 1.55, 11.61], "O46": [8.65, 6.51, 12.48], "O47": [6.22, 6.57, 7.38], "O48": [10.91, 5.13, 6.61], "O49": [0.17, 11.58, 5.33], "O50": [8.94, 6.93, 8.77], "O51": [10.26, 6.12, 2.58], "O52": [5.58, 9.43, 6.55], "O53": [8.47, 3.92, 8.38], "O54": [4.4, 3.28, 8.46], "O55": [2.92, 3.92, 11.28], "O56": [3.86, 4.99, 5.91], "O57": [12.84, 6.0, 4.26], "O58": [6.54, 7.21, 10.6], "O59": [2.16, 9.82, 9.03], "O60": [6.74, 2.1, 6.32], "O61": [6.37, 0.97, 2.03], "O62": [1.81, 2.81, 5.64], "O63": [5.86, 7.16, 4.21], "O64": [1.36, 10.24, 11.85], "O65": [5.23, 9.75, 0.22], "O66": [5.13, 9.86, 9.39], "O67": [8.86, 0.67, 4.42], "O68": [4.46, 12.48, 5.9], "O69": [12.52, 8.84, 2.68], "O70": [11.47, 10.37, 8.65], "O71": [3.43, 11.86, 10.85], "O72": [0.65, 5.27, 0.39], "O73": [5.96, 6.87, 1.39], "O74": [3.56, 6.82, 10.21], "O75": [2.58, 9.47, 6.21], "O76": [9.76, 10.01, 4.17], "O77": [1.96, 0.55, 8.1], "O78": [4.83, 2.62, 4.08], "O79": [1.05, 4.01, 8.54], "O80": [11.15, 2.11, 8.19], "O81": [6.52, 4.14, 2.39], "O82": [6.75, 11.35, 4.43], "O83": [8.04, 13.15, 10.68], "O84": [10.39, 4.28, 11.19], "O85": [0.61, 11.32, 2.32], "O86": [4.95, 1.61, 10.93], "O87": [12.11, 9.07, 5.85], "O88": [11.63, 2.87, 2.13], "O89": [8.2, 9.97, 10.22], "O90": [8.64, 4.17, 4.69], "O91": [7.45, 9.22, 2.36], "O92": [10.29, 12.47, 1.75], "O93": [10.29, 8.6, -0.15], "O94": [3.28, 4.7, 1.86], "O95": [2.38, 6.64, 7.57], "O96": [11.16, 2.42, 5.19], "O97": [3.21, 1.4, 1.52], "O98": [5.79, 12.6, 8.54], "O99": [9.22, 12.53, 7.67], "O100": [3.27, 7.61, 0.82], "O101": [3.46, 10.71, 2.91], "O102": [8.82, 7.14, 4.86], "O103": [11.84, 6.82, 9.96], "O104": [8.43, 9.8, 6.94], "F105": [11.44, 12.35, 11.29]}}, "gap_in_hse06_ev": 4.7, "gap_in_r2scan_ev": 3.69, "levels": [{"charges": "+1/0", "above_valence_edge_in_hse06_ev": 3.63, "below_conduction_edge_in_hse06_ev": 1.07, "above_valence_edge_in_r2scan_ev": 3.05, "notes_on_hse06": ["Here a carrier lies mainly on the film's atoms beyond the defect's first neighbours at charge 0, in a trap that the film has anyway or that the defect made."]}, {"charges": "0/−1", "above_valence_edge_in_hse06_ev": 4.18, "below_conduction_edge_in_hse06_ev": 0.51, "above_valence_edge_in_r2scan_ev": 3.37, "notes_on_hse06": ["Here a carrier lies mainly on the film's atoms beyond the defect's first neighbours at charge 0 and −1, in a trap that the film has anyway or that the defect made."]}], "gained_by_the_glass_itself_in_hse06_ev": 0.14, "gained_by_the_glass_itself_in_r2scan_ev": 0.01, "states_in_hse06": [{"charge": "+1", "unpaired_electrons": 0, "lowest_of_the_charges_tried_at_fermi_levels": "below 3.63 eV", "formation_energy_in_hse06_ev": -3.69, "formation_energy_in_r2scan_ev": -3.07, "correction_included_in_hse06_ev": 0.05, "bonds_of_the_added_F": "La at 2.41, La at 2.47, La at 2.56, La at 2.66 Å", "unpaired_electrons_tried_in_either_method": [0], "starts": {"HSE06": 1, "r²SCAN": 10}, "largest_force_ev_per_angstrom": 0.023, "relaxed_positions_of_atoms_that_moved_over_0.15_angstrom": {"La2": [9.41, 12.03, 9.66], "La11": [3.82, 10.83, 7.55], "La15": [5.87, 11.61, 10.87], "La19": [6.73, 2.51, 9.37], "La35": [1.4, 3.05, 0.95], "La39": [5.11, 2.5, 0.8], "La41": [10.69, 2.14, 11.97], "O43": [3.04, 7.55, 3.77], "O45": [0.75, 1.43, 11.48], "O54": [4.54, 3.16, 8.47], "O66": [5.11, 10.01, 9.35], "O67": [8.86, 0.8, 4.09], "O68": [4.72, 12.5, 6.11], "O83": [9.16, 13.96, 10.83], "O84": [10.46, 4.52, 11.11], "O86": [5.14, 1.59, 10.95], "O88": [11.5, 2.89, 2.02], "O89": [8.2, 10.06, 10.4], "O92": [10.36, 12.37, 1.59], "O93": [10.42, 8.52, -0.07], "O98": [7.09, 12.54, 9.07], "O99": [9.45, 12.57, 7.42], "O103": [12.19, 7.3, 9.49], "F105": [11.37, 12.13, 11.17]}}, {"charge": "0", "unpaired_electrons": 1, "carriers": "some trapped elsewhere in the film", "lowest_of_the_charges_tried_at_fermi_levels": "above 3.63 eV and below 4.18 eV", "formation_energy_in_hse06_ev": -0.06, "formation_energy_in_r2scan_ev": -0.02, "bonds_of_the_added_F": "La at 2.42, La at 2.44, La at 2.46, La at 2.72 Å", "atoms_with_most_spin": [{"atom": "La28", "spin": 0.21, "from_the_added_atom_angstrom": 6.7, "bonds": "O at 2.31, O at 2.35, O at 2.38, O at 2.40, O at 2.46 Å"}, {"atom": "La9", "spin": 0.16, "from_the_added_atom_angstrom": 4.5, "bonds": "O at 2.30, O at 2.31, O at 2.39, O at 2.40, O at 2.55 Å"}, {"atom": "La6", "spin": 0.14, "from_the_added_atom_angstrom": 5.1, "bonds": "O at 2.28, O at 2.33, O at 2.33, O at 2.35, O at 2.47 Å"}], "other_minima": [{"uncorrected_energy_over_this_in_hse06_ev": 0.49, "unpaired_electrons": 1}], "unpaired_electrons_tried_in_either_method": [1], "starts": {"HSE06": 3, "r²SCAN": 23}, "largest_force_ev_per_angstrom": 0.026, "relaxed_positions_of_atoms_that_moved_over_0.15_angstrom": {"La1": [4.03, 7.71, 5.71], "La2": [9.56, 11.41, 9.9], "La8": [3.27, 9.13, 10.81], "La9": [10.6, 8.12, 10.0], "La10": [2.68, 11.66, 0.9], "La11": [3.89, 10.97, 7.52], "La12": [0.69, 1.02, 6.2], "La13": [3.02, 2.18, 9.94], "La15": [5.83, 11.63, 10.61], "La17": [4.99, 6.06, 11.93], "La18": [8.61, 5.72, 6.79], "La21": [10.8, 5.34, 0.55], "La22": [4.77, 8.69, 2.16], "La23": [4.41, 5.56, 8.21], "La28": [1.61, 5.64, 10.4], "La29": [1.2, 12.02, 9.84], "La30": [7.25, 2.42, 4.1], "La31": [7.85, 8.69, 12.2], "La32": [7.69, 6.08, 2.98], "La33": [10.48, 10.63, 6.34], "La34": [9.53, 2.18, 6.75], "La36": [8.23, 5.41, 10.39], "La37": [11.37, 4.11, 8.98], "La38": [3.9, 2.29, 6.43], "La40": [7.29, 12.03, 6.82], "La41": [11.06, 2.04, 12.3], "La42": [4.53, 4.77, 3.79], "O43": [2.97, 7.8, 3.67], "O44": [6.44, 4.18, 11.11], "O45": [0.89, 1.67, 11.53], "O46": [9.3, 6.92, 11.84], "O47": [6.36, 6.4, 7.47], "O48": [11.12, 4.99, 6.78], "O49": [0.06, 11.45, 5.26], "O51": [10.04, 6.01, 2.64], "O52": [5.48, 9.31, 6.51], "O53": [8.74, 3.87, 8.45], "O54": [4.56, 3.31, 8.48], "O55": [3.11, 4.01, 11.46], "O59": [2.07, 10.19, 8.83], "O60": [7.08, 2.06, 6.54], "O64": [1.39, 10.49, 11.74], "O65": [4.59, 10.05, 0.2], "O66": [4.94, 9.8, 9.34], "O68": [3.61, 12.56, 5.69], "O70": [11.21, 9.92, 8.56], "O71": [3.38, 12.16, 10.72], "O72": [0.65, 5.14, 0.51], "O73": [6.24, 6.92, 1.27], "O76": [9.63, 9.93, 4.18], "O77": [2.14, 0.88, 8.03], "O78": [4.9, 2.49, 4.35], "O79": [1.29, 4.12, 8.68], "O80": [11.55, 1.89, 8.2], "O81": [6.49, 4.14, 2.6], "O82": [6.72, 11.48, 4.62], "O83": [8.0, 12.92, 10.35], "O84": [10.16, 3.86, 11.31], "O86": [5.12, 1.64, 10.9], "O88": [11.51, 3.05, 2.06], "O89": [7.73, 10.01, 10.23], "O90": [8.73, 4.14, 4.85], "O91": [7.23, 9.45, 2.29], "O92": [10.34, 12.33, 1.7], "O93": [9.99, 9.49, -0.42], "O94": [3.12, 4.66, 2.11], "O95": [2.35, 6.8, 7.39], "O96": [11.29, 2.35, 5.15], "O98": [5.63, 12.61, 8.31], "O99": [9.49, 12.36, 7.68], "O100": [3.3, 7.48, 0.7], "O103": [11.69, 6.12, 10.34], "O104": [8.26, 9.83, 6.94], "F105": [11.43, 12.39, 11.12]}}, {"charge": "−1", "unpaired_electrons": 2, "carriers": "some trapped elsewhere in the film", "lowest_of_the_charges_tried_at_fermi_levels": "above 4.18 eV", "formation_energy_in_hse06_ev": 4.12, "formation_energy_in_r2scan_ev": 3.34, "correction_included_in_hse06_ev": 0.06, "bonds_of_the_added_F": "La at 2.44, La at 2.44, La at 2.47, La at 2.73 Å", "atoms_with_most_spin": [{"atom": "La28", "spin": 0.21, "from_the_added_atom_angstrom": 6.7, "bonds": "O at 2.31, O at 2.35, O at 2.38, O at 2.40, O at 2.45 Å"}, {"atom": "La9", "spin": 0.15, "from_the_added_atom_angstrom": 4.5, "bonds": "O at 2.29, O at 2.31, O at 2.38, O at 2.40, O at 2.55 Å"}, {"atom": "La6", "spin": 0.14, "from_the_added_atom_angstrom": 5.2, "bonds": "O at 2.29, O at 2.33, O at 2.33, O at 2.35, O at 2.47 Å"}, {"atom": "La41", "spin": 0.12, "from_the_added_atom_angstrom": 2.4, "bonds": "O at 2.25, O at 2.39, O at 2.39, F at 2.44, O at 2.45 Å"}], "other_minima": [{"uncorrected_energy_over_this_in_hse06_ev": 0.01, "unpaired_electrons": 0}], "unpaired_electrons_tried_in_either_method": [0, 2], "starts": {"HSE06": 2, "r²SCAN": 28}, "largest_force_ev_per_angstrom": 0.006, "relaxed_positions_of_atoms_that_moved_over_0.15_angstrom": {"La1": [4.02, 7.7, 5.73], "La2": [9.57, 11.44, 9.94], "La8": [3.27, 9.15, 10.82], "La9": [10.6, 8.14, 10.0], "La10": [2.68, 11.69, 0.91], "La11": [3.9, 10.98, 7.53], "La12": [0.71, 1.02, 6.2], "La13": [3.03, 2.21, 9.96], "La15": [5.83, 11.65, 10.62], "La17": [4.98, 6.07, 11.93], "La18": [8.63, 5.71, 6.8], "La19": [6.68, 2.4, 9.13], "La21": [10.79, 5.35, 0.54], "La22": [4.78, 8.69, 2.17], "La26": [1.2, 5.02, 6.26], "La28": [1.61, 5.67, 10.39], "La29": [1.2, 12.06, 9.86], "La30": [7.31, 2.44, 4.06], "La31": [7.85, 8.69, 12.2], "La32": [7.72, 6.05, 2.95], "La33": [10.47, 10.65, 6.35], "La34": [9.54, 2.18, 6.76], "La35": [1.7, 3.07, 1.16], "La36": [8.23, 5.41, 10.39], "La37": [11.4, 4.1, 9.0], "La38": [3.91, 2.3, 6.44], "La39": [5.45, 2.43, 0.69], "La40": [7.31, 12.05, 6.79], "La41": [11.04, 2.08, 12.41], "La42": [4.52, 4.77, 3.81], "O43": [2.96, 7.82, 3.68], "O44": [6.44, 4.19, 11.08], "O46": [9.31, 6.93, 11.84], "O47": [6.36, 6.4, 7.48], "O48": [11.13, 5.0, 6.8], "O49": [0.06, 11.46, 5.26], "O51": [10.09, 6.09, 2.63], "O52": [5.47, 9.28, 6.53], "O53": [8.74, 3.87, 8.47], "O54": [4.58, 3.31, 8.48], "O55": [3.14, 4.07, 11.43], "O59": [2.07, 10.23, 8.84], "O60": [7.11, 2.07, 6.55], "O64": [1.4, 10.51, 11.75], "O65": [4.61, 10.05, 0.21], "O66": [4.95, 9.81, 9.35], "O68": [3.62, 12.57, 5.7], "O70": [11.2, 9.94, 8.57], "O71": [3.4, 12.18, 10.73], "O72": [0.65, 5.17, 0.5], "O73": [6.25, 6.92, 1.27], "O76": [9.61, 9.91, 4.21], "O77": [2.16, 0.91, 8.04], "O78": [4.93, 2.48, 4.38], "O79": [1.31, 4.12, 8.7], "O80": [11.58, 1.87, 8.19], "O81": [6.42, 4.16, 2.63], "O82": [6.7, 11.43, 4.62], "O83": [8.01, 12.94, 10.42], "O84": [10.3, 3.84, 11.23], "O86": [5.13, 1.66, 10.9], "O88": [11.79, 3.05, 2.11], "O89": [7.74, 10.03, 10.24], "O90": [8.73, 4.15, 4.89], "O91": [7.24, 9.45, 2.28], "O92": [10.35, 12.24, 1.73], "O93": [10.0, 9.5, -0.41], "O94": [3.11, 4.7, 2.12], "O95": [2.33, 6.8, 7.41], "O97": [3.37, 1.38, 1.52], "O98": [5.67, 12.6, 8.31], "O99": [9.48, 12.37, 7.73], "O100": [3.3, 7.49, 0.71], "O103": [11.7, 6.16, 10.32], "O104": [8.26, 9.83, 6.94], "F105": [11.42, 12.45, 11.17]}}]}